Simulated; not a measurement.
{"formula": "Gd3NCl6", "space_group": "P-1", "property": "dielectric response", "method": {"name": "r²SCAN finite displacements for the vibrations and the Born charges, by forces and Berry phases, and HSE06 perturbation theory for the electronic permittivity, at 0 K, in its magnetic order", "program": "dft", "known_error": "In our tests of this method on magnetic insulators in which HSE06 gave a value, most of them with a U, the electronic permittivity was typically 5% from the measured one (12 crystals, whose mean errors reached 10%), and the static one typically 7% (15, many measured at room temperature, whose mean errors reached 21%)."}, "notes": ["The indices and the reflectance, at normal incidence, hold well below the gap and above the vibrations, and the polarisability is by Clausius and Mossotti's relation. A single permittivity is a mean over directions, and the single index and the reflectance follow from the mean electronic permittivity. The principal indices are listed lowest first, and the birefringence is their spread.", "Tensors have x along a and y in the plane of a and b, and a Born tensor is that of the atom at its site's listed position, with a row for each direction of the field. An element's sites are numbered in the structure's order.", "The listed frequencies are harmonic, at Γ and transverse, with each degenerate set given once. Stability away from Γ wasn't calculated.", "The remaining notes are on the crystal's structure and ground state.", "The gap of a halide in r²SCAN is typically 25 to 35% too narrow, by our tests.", "r²SCAN can choose the wrong magnetic order, or give one to a crystal that really has none."], "caution": "Some of these results are doubtful; see the notes after them.", "values": {"static_permittivity": 11.9, "electronic_permittivity": 3.59, "ionic_permittivity": 8.32, "refractive_index": 1.9, "principal_refractive_indices": [1.866, 1.899, 1.92], "birefringence": 0.053, "reflectance_below_the_gap": 0.096, "electronic_polarisability_Å3_per_formula_unit": 26.9, "static_permittivity_tensor": [[11.3, -1.9, 1.42], [-1.9, 14.5, -1.17], [1.42, -1.17, 9.94]], "electronic_permittivity_tensor": [[3.64, 0.05, 0.06], [0.05, 3.62, -0.02], [0.06, -0.02, 3.51]], "born_charges_e": [{"site": "Gd1", "mean": 3.59, "tensor": [[3.9, -0.41, -0.06], [-0.44, 3.26, -0.16], [-0.05, -0.18, 3.61]]}, {"site": "Gd2", "mean": 3.78, "tensor": [[4.27, 0.51, 0.31], [0.49, 3.2, 0.2], [0.26, 0.22, 3.86]]}, {"site": "Gd3", "mean": 3.76, "tensor": [[3.46, 0.15, 0], [0.18, 4.79, -0.02], [0.08, -0.06, 3.04]]}, {"site": "N", "mean": -3.24, "tensor": [[-3.05, -0.18, -0.43], [-0.24, -3.58, 0.1], [-0.44, 0.07, -3.09]]}, {"site": "Cl1", "mean": -1.31, "tensor": [[-1.95, -0.36, 0.12], [-0.21, -0.54, -0.07], [0.1, -0.04, -1.44]]}, {"site": "Cl2", "mean": -1.41, "tensor": [[-1.58, 0.7, 0.69], [0.82, -1.61, -0.24], [0.52, -0.07, -1.03]]}, {"site": "Cl3", "mean": -1.28, "tensor": [[-1.93, 0.56, 0.35], [0.45, -1.19, 0.03], [0.35, 0.1, -0.73]]}, {"site": "Cl4", "mean": -1.37, "tensor": [[-1.43, -0.11, 0.25], [0.07, -1.91, 0.03], [0.2, 0, -0.79]]}, {"site": "Cl5", "mean": -1.17, "tensor": [[-0.93, -0.39, -0.21], [-0.39, -1.24, 0.21], [-0.28, 0.13, -1.34]]}, {"site": "Cl6", "mean": -1.34, "tensor": [[-1.11, 0.21, -0.2], [0.19, -0.69, -0.3], [-0.18, -0.38, -2.22]]}, {"site": "Cl7", "mean": -1.37, "tensor": [[-1.4, -0.51, -0.42], [-0.61, -1.57, 0.08], [-0.25, 0.15, -1.12]]}], "infrared_active_frequencies_cm-1": [44, 54, 63, 70, 80, 82, 101, 104, 110, 116, 128, 135, 142, 147, 160, 164, 177, 181, 188, 191, 205, 211, 221, 235, 242, 245, 254, 466, 496, 517], "permittivity_that_each_adds": [1.27, 0.23, 0.64, 0.29, 0.23, 0.4, 0.5, 0.25, 0.19, 0.45, 0.17, 0.3, 0.07, 0.24, 0.44, 0.27, 0.08, 0.25, 0.08, 0.42, 0.35, 0.19, 0.07, 0.09, 0.04, 0.18, 0.02, 0.23, 0.18, 0.2], "other_optical_frequencies_cm-1": [56, 63, 72, 78, 90, 91, 98, 112, 117, 128, 131, 132, 150, 155, 163, 186, 190, 202, 208, 217, 224, 234, 245, 260, 414, 506, 565], "highest_polar_longitudinal_frequency_cm-1": 566}, "structure": {"cell": {"a": 7.13, "b": 8.183, "c": 9.791, "alpha": 75.6, "beta": 70.98, "gamma": 65.33}, "sites": [["Gd", "2i", 0.2597, 0.0829, 0.1254], ["Gd", "2i", 0.2822, 0.0676, 0.7232], ["Gd", "2i", 0.4108, 0.4114, 0.8152], ["N", "2i", 0.408, 0.1308, 0.8789], ["Cl", "1a", 0, 0, 0], ["Cl", "1c", 0, 0.5, 0], ["Cl", "2i", 0.1653, 0.7618, 0.2886], ["Cl", "2i", 0.1764, 0.7795, 0.7042], ["Cl", "2i", 0.2859, 0.3938, 0.5916], ["Cl", "2i", 0.3017, 0.0818, 0.4096], ["Cl", "2i", 0.4685, 0.3217, 0.1044]], "relaxed_in": "r²SCAN", "starting_structure": "a calculated one from the Materials Project"}, "ground_state": {"method": "r²SCAN", "program": "dft", "energy_above_hull_meV_per_atom": 0, "magnetic_order": "antiferromagnetic", "kind_of_order_is_decided_in_this_method": false}, "notes_on_the_results": {"notes": ["Those differ slightly, which adds to the error of any difference between the runs, and can by itself fail a check.", "Perturbation theory here doesn't take r²SCAN with spin, so the electronic permittivity is HSE06's, on the same structure. The field's k-mesh was a little too coarse. So HSE06's response is corrected by half of the change that PBEsol shows from that mesh to a converged one, since HSE06's electronic permittivity changed by about that share in our tests. Uncorrected, the mean electronic permittivity is 3.55.", "Of the 8.32 that the ions add to the mean permittivity, 1.27 comes from the vibration at 44 cm⁻¹ (kinetic energy 89% Cl and 11% Gd). The polar vibrations' mean frequency, weighted by what each adds and taken over inverse squares, is 81 cm⁻¹.", "The lowest optical vibration's kinetic energy is 89% Cl and 11% Gd, and the highest one's 98% N.", "The structure's symmetry forbids piezoelectricity.", "For comparison, the crystal was relaxed again and calculated wholly in PBEsol. Its volume there is 3.8% smaller. Its gap on the k-mesh is then 2.26 eV. That gives a mean electronic permittivity of 4.25 and a static one of 12.7, with the lowest vibration at 44 cm⁻¹. That relaxation, and any run in PBEsol with phonons or Berry phases, count in this record's times, but not in its values.", "The remaining notes are on the crystal's structure and ground state.", "The magnetic order is undecided, since the lowest states are too close to rank with confidence."]}, "run_times": {"this_property": ["r²SCAN finite-difference Γ-point phonons with their ground state (20 atoms, 24 k-points, spin-polarised): 27 min on 16 vCPUs (AMD EPYC).", "r²SCAN single point with Berry-phase polarisation, 61 runs (20 atoms, 36 k-points, spin-polarised): 22 to 42 s each on 16 vCPUs (AMD EPYC), summing to 31 min.", "HSE06 single point (20 atoms, 8 k-points, spin-polarised): 47 s on 16 vCPUs (AMD EPYC).", "HSE06 DFPT permittivity and Born charges with their ground state (20 atoms, 8 k-points, spin-polarised): 27 min on 32 vCPUs (AMD EPYC).", "PBEsol single point (20 atoms, 24 k-points, spin-polarised): 38 s on 4 vCPUs (AMD EPYC).", "PBEsol single point, 2 runs (20 atoms, 90 k-points, spin-polarised): 42 to 47 s each on 16 vCPUs (AMD EPYC).", "PBEsol single point with band energies, 4 runs (20 atoms, 90 k-points, spin-polarised): from 46 s (bands at 14 k-points) to 83 s (bands at 92 k-points) on 16 vCPUs (AMD EPYC), summing to 4.8 min.", "PBEsol DFPT permittivity and Born charges with their ground state (20 atoms, 8 k-points, spin-polarised): 1.8 min on 16 vCPUs (AMD EPYC).", "PBEsol DFPT permittivity and Born charges with their ground state (20 atoms, 32 k-points, further k-points of its own for the field's response, spin-polarised): 1.9 min on 16 vCPUs (AMD EPYC).", "PBEsol relaxation (20 atoms, 24 k-points, spin-polarised, 7 steps): 33 s on 16 vCPUs (AMD EPYC).", "PBEsol DFPT Γ-point phonons, permittivity and Born charges with their ground state (20 atoms, 48 k-points, further k-points of its own for the field's response, spin-polarised): 16 min on 16 vCPUs (AMD EPYC).", "Together these used 37 vCPU-hours."]}}